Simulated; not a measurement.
{"formula": "Cs2MnSnCl6", "space_group": "Fm-3m", "property": "refractive index and optical absorption", "method": {"name": "r²SCAN+U+rVV10 by independent particles, moved to HSE06's gap, without excitons, local fields, phonons or spin–orbit coupling", "program": "dft", "known_error": "We have no test on magnets, and in our tests on 54 other crystals with direct gaps over 1.2 eV, it missed the refractive index measured below the gap by 3% on average."}, "notes": ["In a magnet one shift for all transitions is crude, and those within an ion's own shell, which colour many such crystals, are missing. Its magnetic order, with its orbitals, has less symmetry than the given structure, and so adds to any difference between polarisations. Domains, or warmth, would average that part out.", "The onsets share the error of HSE06's gap. We have no test on such magnets, and in our tests on 44 magnetic insulators of 3d metals HSE06 missed the measured gap by 0.7 eV on average.", "The remaining notes are on the crystal's structure and ground state.", "In our tests on five chlorides and bromides, the gap in r²SCAN with a U was up to 1.5 eV too narrow.", "r²SCAN+U+rVV10 can choose the wrong magnetic order, or give one to a crystal that really has none."], "caution": "Some of these results are doubtful; see the notes after them.", "values": {"refractive_index_at_long_wavelengths": 1.91, "electronic_permittivity": 3.64, "refractive_index_at_589_nm": 1.98, "abbe_number": 17, "onset_of_direct_absorption_at_1_per_μm_eV": 3.64, "onset_above_band_gap_eV": 0.26, "onset_of_direct_absorption_at_10_per_μm_eV": 4.04, "direct_absorption_at_589_nm_per_μm": 0, "efficiency_of_an_ideal_solar_cell_0.5_μm_thick_by_direct_absorption_percent": 0.8}, "structure": {"cell": {"a": 10.604}, "sites": [["Cs", "8c", 0.25, 0.25, 0.25], ["Mn", "4a", 0, 0, 0], ["Sn", "4b", 0.5, 0.5, 0.5], ["Cl", "24e", 0.2379, 0, 0]], "relaxed_in": "r²SCAN+U+rVV10 (U = 1.7 eV on Mn)", "starting_structure": "a calculated one from the Open Quantum Materials Database"}, "ground_state": {"method": "r²SCAN+U+rVV10", "program": "dft", "energy_above_hull_meV_per_atom": 15, "magnetic_order": "antiferromagnetic"}, "notes_on_the_results": {"notes": ["Every transition is moved up by 0.53 eV, which makes the least direct gap 3.48 eV, as in HSE06. The band gap in HSE06 is 3.38 eV, and without phonons nothing is absorbed between the two.", "The transition across r²SCAN+U+rVV10's least direct gap is forbidden or nearly so: its Kane energy 2|p|²/m is under 0.01 eV. The first transition at that point whose mean Kane energy is 1 eV or more lies 0.66 eV higher.", "The polarisations' onsets lie close together: their spread, from where one reaches 1 per μm to where all do, is 0.05 eV.", "Up to 10 eV, the mean ε₂, smoothed by 0.1 eV, has 5 peaks, of which the lowest in energy and the most prominent are 3.7 at 4.3 eV, 3.1 at 5.0 eV, 3.2 at 5.8 eV and 2.8 at 7.9 eV.", "The order of its spins splits polarisations that the given structure makes alike, so the spread of the onsets is unsure, and the birefringence may owe something to that order."]}, "run_times": {"this_property": ["HSE06 single point with band energies (20 atoms, 16 k-points, bands at 2 k-points, spin-polarised): 40 s on 16 vCPUs (Intel Xeon).", "r²SCAN+U+rVV10 single point with independent-particle optics (20 atoms, 64 k-points, 204 bands, k·p interpolation between the k-points, spin-polarised): 85 s on 16 vCPUs (Intel Xeon).", "r²SCAN+U+rVV10 single point with independent-particle optics (20 atoms, 64 k-points, 1 k-point for the optics, 54 empty bands, spin-polarised): 40 s on 16 vCPUs (Intel Xeon).", "Together these used 44 vCPU-minutes."]}}